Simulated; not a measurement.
{"formula": "SO3", "space_group": "P2_1/c", "property": "Seebeck coefficient against doping and temperature", "of": {"carriers": "holes"}, "method": {"name": "Boltzmann equation at a constant relaxation time, on HSE06's bands with spin–orbit coupling, as our own script fitted them to its levels and r²SCAN's", "program": "The DFT code and BoltzTraP2 26.3.1", "known_error": "In our only tests with gaps over 1 eV in r²SCAN, on three oxides and TiCoSb, whose gaps reach 2.2 eV, it fell short of all 14 measured coefficients, typically by a third. Our checks add no k-points between the lines that a note describes, so a value can occasionally be off by several times what they show, above all where many bands cross near an edge, as in a supercell."}, "notes": ["Each mass is that of one parabolic band with as many holes and the same conductivity or Seebeck coefficient.", "The values without an axis are for grains of all orientations side by side. In so low a symmetry the axes are the conductivity's principal ones, which are found anew at each doping and temperature.", "While one sign of carrier conducts, the coefficient depends on how the relaxation time changes with energy, and not on its length. The second set of values has scattering in proportion to the density of states, which in doped crystals missed measurements by more, nearly always falling short, and sometimes had the wrong sign.", "Doping only moves the Fermi level in the static crystal's bands, which is crude at 10²¹ per cm³. Phonon drag and polarons are left out, and whether the crystal can be so doped or so heated isn't calculated.", "The remaining notes are on the crystal's structure and ground state.", "The gap in r²SCAN+rVV10 is typically 20 to 30% too narrow, by our tests."], "caution": "Some of these results are doubtful; see the notes after them.", "structure": {"cell": {"a": 6.062, "b": 4.03, "c": 8.85, "beta": 109.95}, "sites": [["S", "4e", 0.1807, 0.024, 0.295], ["O", "4e", 0.0029, 0.2268, 0.6645], ["O", "4e", 0.2868, 0.1961, 0.4403], ["O", "4e", 0.2977, 0.6472, 0.7059]], "relaxed_in": "r²SCAN+rVV10", "starting_structure": "a measured one from the Crystallography Open Database"}, "values": {"net_doping_per_cm3": [1e+18, 1e+19, 1e+20, 1e+21], "seebeck_coefficient_microvolt_per_K": {"300 K": [684, 486, 292, 124], "600 K": [785, 587, 390, 201], "900 K": [837, 639, 441, 246]}, "seebeck_coefficient_with_scattering_by_density_of_states_microvolt_per_K": {"300 K": [616, 418, 224, 57], "600 K": [714, 515, 318, 128], "900 K": [773, 575, 377, 182]}, "seebeck_coefficient_by_axis_microvolt_per_K": {"best conducting": {"300 K": [674, 476, 282, 111], "600 K": [770, 572, 375, 185], "900 K": [825, 626, 428, 234]}, "second": {"300 K": [691, 494, 299, 131], "600 K": [790, 592, 394, 204], "900 K": [839, 640, 442, 247]}, "third": {"300 K": [699, 501, 307, 145], "600 K": [811, 613, 416, 227], "900 K": [858, 660, 462, 266]}}, "conductivity_over_relaxation_time_1e18_per_ohm_m_s": {"300 K": [0.0059, 0.059, 0.58, 4.8], "600 K": [0.0036, 0.036, 0.36, 3.2], "900 K": [0.0024, 0.024, 0.24, 2.2]}, "conductivity_over_relaxation_time_by_axis_1e18_per_ohm_m_s": {"best conducting": {"300 K": [0.0093, 0.093, 0.9, 7.1], "600 K": [0.0051, 0.051, 0.51, 4.3], "900 K": [0.0032, 0.032, 0.32, 2.9]}, "second": {"300 K": [0.0054, 0.054, 0.53, 4.6], "600 K": [0.0035, 0.035, 0.34, 3.1], "900 K": [0.0023, 0.023, 0.23, 2.2]}, "third": {"300 K": [0.0031, 0.031, 0.31, 2.8], "600 K": [0.0023, 0.023, 0.23, 2.1], "900 K": [0.0017, 0.017, 0.17, 1.6]}}, "fermi_level_below_the_valence_band_top_eV": {"300 K": [-0.14, -0.08, -0.02, 0.06], "600 K": [-0.36, -0.24, -0.12, 0.01], "900 K": [-0.6, -0.42, -0.24, -0.06]}, "conductivity_mass_in_electron_masses": {"300 K": [4.7, 4.8, 4.9, 5.9], "600 K": [7.7, 7.7, 7.8, 8.9], "900 K": [12, 12, 12, 13]}, "seebeck_mass_in_electron_masses": {"300 K": [4.4, 4.4, 4.4, 4.7], "600 K": [4.8, 4.8, 4.8, 4.8], "900 K": [4.8, 4.8, 4.8, 4.7]}, "highest_power_factor_over_relaxation_time_1e10_W_per_m_K2_s": {"300 K": 7.6, "600 K": 13, "900 K": 13}, "doping_at_that_power_factor_per_cm3": {"300 K": 7e+20, "600 K": 1e+21, "900 K": 1e+21}, "seebeck_coefficient_at_that_power_factor_microvolt_per_K": {"300 K": 151, "600 K": 201, "900 K": 246}, "gap_of_these_bands_eV": 7.49}, "ground_state": {"method": "r²SCAN+rVV10", "program": "dft", "energy_above_hull_meV_per_atom": 0, "magnetic_order": "none"}, "notes_on_the_results": {"notes": ["The bands are r²SCAN's, corrected by a fit to HSE06's own levels at 50 k-points. Near the edges the fit misses a point that is left out of it by about 2 meV, on average.", "The bands have a gap of 7.49 eV, against a gap of 6.16 eV in r²SCAN with spin–orbit coupling.", "Within 0.3 eV of their top, the valence bands have maxima at the zone-boundary point k = (0.5, 0, 0) (one valley), at the zone-boundary point k = (0.5, 0, 0) (one valley, 0.13 eV lower) and at a point near k = (0.24, 0.2, −0.57) (4 valleys, 0.27 eV lower). Here k is in the reciprocal axes of the conventional cell. Valleys with a barrier of under 15 meV between them count as one. Where two bands cross, the interpolation can make the crossing look like a valley.", "The sums count the calculated bands' states within 1.2 eV of the band edges, with BoltzTraP2's limit on the Fermi function's argument (fd._FD_XMAX) set to 60. For the second set, our script finds the mean squared velocity at each energy in bins of 0.005 meV, on up to eight randomly shifted k-meshes.", "BoltzTraP2 interpolated the bands from 424 k-points that symmetry leaves distinct, and misses further points near the edges by about 1 meV. The crystal's lattice planes lie up to 8.3 Å apart, so each k-point near a band edge was put on a line of 16 across the zone, at right angles to those planes. As a check, the sums were repeated with lines of half as many, and with a Fourier series that is smoother from one line to the next, each time with other random shifts. That changes the given tables of Seebeck coefficients and conductivities by 3% or less, with a coefficient's size taken as at least 86 μV/K and at most 500.", "The highest power factor is sought among the dopings of 10¹⁷ to 10²¹ per cm³ that give the coefficient the carriers' own sign, and leave the Fermi level within 0.5 eV of the gap. At 600 and 900 K it is still rising at one of those limits.", "The remaining notes are on the crystal's structure and ground state.", "Its volume ends 8% smaller than in the measured structure from which it began. The calculation leaves out thermal and zero-point expansion."]}, "run_times": {"this_property": ["r²SCAN single point (16 atoms, 50 k-points): 6 s on 4 vCPUs (AMD EPYC).", "r²SCAN single point (16 atoms, 200 k-points): 3 s on 16 vCPUs (AMD EPYC).", "r²SCAN single point with band energies (16 atoms, 50 k-points, bands at 112 k-points): 5 s on 16 vCPUs (AMD EPYC).", "r²SCAN single point with band energies (16 atoms, 50 k-points, bands at 21 k-points): 8 s on 4 vCPUs (AMD EPYC).", "r²SCAN+SOC single point with band energies, 6 runs (16 atoms, 50 k-points): from 38 s (bands at 8 k-points) to 2.8 min (bands at 102 k-points) on 16 vCPUs, summing to 11 min.", "Gaussian-process model of a hybrid's correction to the bands, 3 runs: 1 to 2 s each on 4 vCPUs (AMD EPYC), summing to 4 s.", "HSE06+SOC single point with band energies, 2 runs (16 atoms, 18 k-points, light settings): 5.1 min (bands at 19 k-points) and 6.2 min (bands at 23 k-points) on 16 vCPUs (AMD EPYC).", "BoltzTraP2, band interpolation and Boltzmann transport, 3 runs (16 atoms, 14 bands): from 42 s (216 irreducible k-points) to 49 s (424 irreducible k-points) on 4 vCPUs (AMD EPYC), summing to 2.3 min.", "BoltzTraP2, band interpolation and search for valleys (16 atoms, 14 bands, 124 irreducible k-points): 3 s on 4 vCPUs (AMD EPYC).", "Together these used 6.3 vCPU-hours."]}}